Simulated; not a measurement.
{"material": "amorphous SiO₂/largely crystalline HfO₂ with an oxide layer of 50% P and 50% Y", "family": "dipole layers between amorphous silica and largely crystalline hafnia", "design": {"dopant": "P", "codopant": "Y", "share": 50}, "added_cations_1e14_per_cm2": {"P": 3.63, "Y": 3.63}, "method": "Learned potentials made this structure. NEP89 quenched the two films, and PET-MAD relaxed them, and then, with every mass set to 25 u, melted the middle of the stack at 5000 K, held it at 3200 K for 4.5 ps, cooled it to 1400 K in 9 ps and then to 100 K, and relaxed it. r²SCAN at 500 eV (PAW, Γ point, dipole correction) then relaxed it for up to 12 steps, towards 0.12 eV/Å. Atoms tagged 0 stayed where the potentials put them, and those tagged 2 moved as one body. A threshold shift is the vacuum step of a blank, which is the same stack with a layer of HfO₂, less this stack's. In trials with P alone, no chain of bonds joined the silica to the hafnia in 3 of 16 cells. The shift of such a cell is that of two separate faces with the oxide between them, and not of a bonded gate stack.", "check_against_measurements": "This method missed its check: for six elements, differences between mean shifts were 0.32 V off, where 0.25 was allowed and predicting no change gives 0.44. That supports a large change's direction, and not its size. The other quantities are unchecked. No measured shift was compared for P. Measured with Y alone, in other stacks: −0.14 V for 0.1 nm of its oxide, and −0.22 V for 0.7 nm (Zheng et al., IEEE Transactions on Electron Devices, 2022).", "limits": "There is no silicon channel, gate metal or fixed charge, and the layer was put at the interface by hand. The potentials have no explicit long-range electrostatics. PET-MAD's energies favour large dipoles more than r²SCAN's do, so it probably exaggerates differences between layers. The slab's free faces can set its gap.", "note": "This is one small glass. Its step scatters by about 0.8 V from glass to glass, so only the mean of many is a prediction. A state's shares are as the DFT code divides it among the atoms, and another division would give other shares.", "caution": "Some of these results are doubtful; see the notes after them.", "zero_of_the_shifts": "The blank only adds HfO₂ to HfO₂, which should shift nothing, yet its vacuum step lies 0.26 ± 0.05 V from that of the stack with no layer, for an unknown cause. So the zero of these shifts is unsure by about that much, and those from the blank were mostly more negative than the measured ones.", "threshold_shift_of_all_cells_V": {"mean": -0.352, "standard_error": 0.103, "cells": 126, "mean_from_the_stack_with_no_layer": -0.091}, "r2SCAN": {"vacuum_step_hafnia_less_silica_eV": -0.994, "slab_gap_eV": 4.559, "highest_filled_state_shares": {"O": 0.96, "Si": 0.0, "Hf": 0.04, "Y": 0.0, "P": 0.0}, "lowest_empty_state_shares": {"O": 0.4, "Si": 0.0, "Hf": 0.6, "Y": 0.0, "P": 0.0}, "threshold_shift_V": -0.633, "largest_force_left_eV_per_angstrom": 0.116, "dopants": {"P": {"effective_coordination_number": 3.95, "oxygen_bond_angstrom": 1.541, "share_of_its_oxygens_on_Si": 0.0, "share_of_its_oxygens_on_Hf": 0.5}, "Y": {"effective_coordination_number": 4.73, "oxygen_bond_angstrom": 2.24, "share_of_its_oxygens_on_Si": 0.16, "share_of_its_oxygens_on_Hf": 0.42}}, "Si_O_Si_bridges": 47, "oxygens_on_one_Si": 2, "O_O_bonds": 0}, "structure_from_the_learned_potentials": {"cell_angstrom": [10.5, 10.5, 30.0], "elements": "O O O Si O Si Si Si O O O O O O Si O Si Si O O O O O O Si O Si O O Si Si Si O Si O O O Si Si O O O O O O O O Si O O O Si O Si O O O O O O Si O Si O Si O Si O Si O Si O O O O O O O Hf O O O O O O Hf Hf Hf O Hf O Hf O O Hf O O O O O O O O O O Hf O O Hf O O O O Hf O Hf Hf O O O O Hf O Hf O O Hf O O O Hf Hf O O Hf Hf Hf Hf O Hf Hf O O Hf Y O Y O Y O O O O P P P O O P O O O O O Y O O O", "tags": "101000111111111001111000110001010101111100111011101011100000001001110000112112112122122211111222121211211222112211112222212112211111212222212221111111111111111111111111", "positions_angstrom": [[5.673, 7.872, 11.527], [4.009, 0.845, 5.815], [1.142, 1.561, 12.485], [4.506, 9.771, 5.93], [3.148, 3.468, 6.282], [2.521, 4.906, 6.878], [3.165, 5.011, 9.817], [9.098, 2.957, 9.309], [5.381, 10.375, 12.412], [9.581, 5.488, 10.721], [9.134, 2.248, 12.741], [10.286, 9.115, 12.298], [1.63, 5.333, 10.21], [8.452, 7.163, 12.289], [5.23, 1.469, 12.185], [4.399, 2.02, 8.175], [7.486, 9.611, 6.121], [3.961, 2.047, 9.749], [3.699, 1.653, 12.706], [2.82, 1.024, 10.326], [7.697, 9.631, 11.881], [7.993, 0.663, 5.98], [10.472, 0.589, 6.364], [8.596, 8.468, 5.707], [6.165, 9.408, 11.416], [6.93, 5.832, 10.502], [9.773, 7.464, 6.263], [3.448, 8.718, 5.218], [9.188, 4.302, 8.392], [2.478, 0.846, 11.931], [3.411, 1.947, 6.877], [8.191, 5.771, 11.513], [0.634, 7.739, 5.373], [0.173, 2.686, 13.079], [2.069, 1.305, 7.535], [2.315, 9.744, 12.135], [1.547, 7.199, 12.73], [8.909, 8.607, 11.666], [0.371, 4.527, 10.769], [7.962, 2.892, 10.468], [2.666, 6.396, 6.17], [0.243, 10.16, 8.76], [9.058, 8.481, 10.047], [3.397, 3.486, 10.206], [0.187, 3.156, 14.605], [9.349, 5.873, 6.19], [5.906, 9.818, 9.864], [1.267, 8.513, 11.875], [1.125, 8.196, 10.24], [8.902, 1.745, 8.258], [5.304, 1.827, 10.605], [9.834, 4.478, 6.903], [4.234, 5.948, 10.559], [7.83, 2.97, 12.107], [0.046, 3.08, 10.081], [1.863, 9.152, 7.059], [10.144, 7.732, 7.839], [6.03, 9.548, 5.348], [9.42, 3.087, 6.098], [0.948, 4.583, 7.052], [9.185, 1.55, 6.658], [3.348, 5.159, 8.236], [5.61, 6.753, 10.35], [7.209, 9.273, 7.684], [2.166, 7.961, 5.944], [6.495, 2.312, 12.76], [10.433, 8.61, 9.196], [7.903, 4.543, 12.528], [1.078, 0.036, 7.42], [4.611, 9.432, 7.527], [5.838, 8.989, 8.482], [5.655, 7.423, 8.87], [3.201, 0.752, 20.833], [3.178, 6.445, 18.97], [1.717, 4.311, 24.729], [3.857, 2.626, 19.36], [8.446, 4.491, 20.468], [4.156, 0.802, 24.779], [10.008, 0.777, 19.508], [8.932, 2.469, 19.161], [1.752, 2.564, 22.773], [8.76, 9.697, 19.145], [1.716, 0.811, 24.726], [6.969, 7.805, 24.73], [0.693, 0.774, 21.139], [5.594, 4.305, 23.256], [0.345, 4.308, 23.254], [8.262, 6.054, 24.354], [0.643, 4.34, 21.128], [7.393, 2.525, 20.66], [5.972, 9.548, 19.255], [1.882, 6.226, 20.636], [5.84, 6.075, 19.107], [4.159, 4.304, 24.78], [5.593, 0.803, 23.257], [9.406, 0.807, 24.782], [4.939, 1.418, 17.259], [1.754, 9.556, 22.772], [0.824, 9.439, 19.15], [9.409, 4.306, 24.779], [3.1, 4.532, 20.707], [0.562, 7.84, 21.09], [9.725, 2.559, 22.964], [3.44, 9.519, 18.963], [0.433, 6.107, 19.122], [8.26, 9.554, 24.355], [9.73, 9.559, 22.966], [4.477, 2.554, 22.966], [7.371, 9.541, 20.652], [5.925, 4.204, 21.019], [7.004, 6.056, 22.77], [9.728, 6.056, 22.96], [3.194, 7.865, 20.976], [4.276, 4.574, 19.036], [5.931, 7.774, 21.146], [10.14, 4.145, 19.352], [8.259, 2.556, 24.357], [4.478, 9.553, 22.964], [7.005, 9.55, 22.773], [6.968, 4.308, 24.726], [1.718, 7.804, 24.723], [4.682, 0.719, 19.37], [1.755, 6.052, 22.767], [9.879, 7.955, 19.021], [0.96, 2.59, 19.213], [4.479, 6.054, 22.963], [0.343, 0.809, 23.256], [5.893, 0.869, 21.104], [2.817, 4.315, 14.709], [5.875, 3.87, 17.661], [2.07, 9.541, 20.701], [2.257, 2.607, 20.711], [9.41, 7.804, 24.776], [8.347, 7.564, 20.353], [0.346, 7.805, 23.251], [5.597, 7.803, 23.257], [3.01, 6.053, 24.352], [3.008, 2.555, 24.355], [4.158, 7.803, 24.78], [7.108, 5.968, 20.726], [3.01, 9.552, 24.354], [7.002, 2.554, 22.774], [6.966, 0.804, 24.726], [4.691, 7.899, 19.461], [2.698, 8.224, 17.127], [4.916, 5.506, 15.44], [6.314, 6.187, 16.878], [8.458, 0.81, 21.003], [1.159, 5.62, 14.121], [10.28, 6.216, 15.69], [9.876, 0.115, 15.236], [4.829, 7.793, 17.353], [9.767, 4.293, 17.244], [6.133, 2.346, 17.453], [3.474, 5.158, 15.783], [9.208, 5.594, 16.544], [8.664, 6.547, 17.681], [7.271, 2.136, 16.487], [0.17, 10.044, 16.403], [6.488, 1.895, 18.938], [10.447, 0.755, 17.439], [0.609, 4.144, 12.351], [10.17, 8.706, 17.004], [7.971, 5.198, 15.753], [9.4, 2.192, 16.066], [3.385, 4.524, 17.19], [1.67, 9.87, 16.138], [2.605, 6.48, 15.787]]}, "structure_after_r2SCAN": {"cell_angstrom": [10.5, 10.5, 30.0], "elements": "O O O Si O Si Si Si O O O O O O Si O Si Si O O O O O O Si O Si O O Si Si Si O Si O O O Si Si O O O O O O O O Si O O O Si O Si O O O O O O Si O Si O Si O Si O Si O Si O O O O O O O Hf O O O O O O Hf Hf Hf O Hf O Hf O O Hf O O O O O O O O O O Hf O O Hf O O O O Hf O Hf Hf O O O O Hf O Hf O O Hf O O O Hf Hf O O Hf Hf Hf Hf O Hf Hf O O Hf Y O Y O Y O O O O P P P O O P O O O O O Y O O O", "tags": "101000111111111001111000110001010101111100111011101011100000001001110000112112112122122211111222121211211222112211112222212112211111212222212221111111111111111111111111", "positions_angstrom": [[5.733, 7.844, 11.519], [4.009, 0.845, 5.815], [1.195, 1.511, 12.405], [4.506, 9.771, 5.93], [3.148, 3.468, 6.282], [2.521, 4.906, 6.878], [3.2, 4.992, 9.814], [9.142, 2.952, 9.313], [5.447, 10.35, 12.389], [9.631, 5.442, 10.773], [9.262, 2.339, 12.825], [10.378, 8.971, 12.325], [1.674, 5.352, 10.198], [8.464, 7.122, 12.315], [5.299, 1.446, 12.188], [4.399, 2.02, 8.175], [7.486, 9.611, 6.121], [4.003, 2.036, 9.755], [3.76, 1.607, 12.706], [2.909, 0.963, 10.315], [7.77, 9.591, 11.899], [7.993, 0.663, 5.98], [10.472, 0.589, 6.364], [8.596, 8.468, 5.707], [6.241, 9.377, 11.409], [7.011, 5.833, 10.452], [9.773, 7.464, 6.263], [3.448, 8.718, 5.218], [9.188, 4.302, 8.392], [2.553, 0.793, 11.915], [3.411, 1.947, 6.877], [8.224, 5.74, 11.524], [0.634, 7.739, 5.373], [0.334, 2.683, 13.074], [2.069, 1.305, 7.535], [2.391, 9.697, 12.124], [1.781, 7.128, 12.62], [8.971, 8.543, 11.693], [0.441, 4.513, 10.766], [8.059, 2.849, 10.519], [2.666, 6.396, 6.17], [0.243, 10.16, 8.76], [9.113, 8.43, 10.074], [3.379, 3.455, 10.198], [0.592, 3.142, 14.584], [9.349, 5.873, 6.19], [5.951, 9.808, 9.868], [1.369, 8.453, 11.836], [1.19, 8.197, 10.196], [8.902, 1.745, 8.258], [5.352, 1.862, 10.617], [9.834, 4.478, 6.903], [4.315, 5.878, 10.557], [7.915, 2.949, 12.159], [0.113, 3.087, 10.04], [1.863, 9.152, 7.059], [10.144, 7.732, 7.839], [6.03, 9.548, 5.348], [9.42, 3.087, 6.098], [0.948, 4.583, 7.052], [9.185, 1.55, 6.658], [3.348, 5.159, 8.236], [5.667, 6.727, 10.34], [7.209, 9.273, 7.684], [2.166, 7.961, 5.944], [6.59, 2.24, 12.775], [10.461, 8.602, 9.194], [7.877, 4.529, 12.534], [1.078, 0.036, 7.42], [4.611, 9.432, 7.527], [5.838, 8.989, 8.482], [5.655, 7.423, 8.87], [4.006, 0.835, 20.808], [3.866, 6.56, 18.884], [2.564, 4.396, 24.711], [4.592, 2.714, 19.31], [9.204, 4.563, 20.405], [5.003, 0.887, 24.761], [10.796, 0.847, 19.51], [9.699, 2.526, 19.041], [2.6, 2.649, 22.754], [9.513, 9.777, 19.132], [2.563, 0.896, 24.707], [7.816, 7.89, 24.712], [1.514, 0.887, 21.125], [6.441, 4.39, 23.238], [1.193, 4.393, 23.235], [9.109, 6.139, 24.335], [1.428, 4.417, 21.106], [8.17, 2.613, 20.615], [6.721, 9.621, 19.219], [2.646, 6.313, 20.604], [6.536, 6.119, 19.063], [5.006, 4.389, 24.762], [6.441, 0.888, 23.239], [10.254, 0.892, 24.763], [5.647, 1.47, 17.236], [2.602, 9.641, 22.753], [1.555, 9.536, 19.193], [10.257, 4.391, 24.761], [3.871, 4.634, 20.632], [1.362, 7.919, 21.086], [10.572, 2.644, 22.945], [4.184, 9.599, 18.914], [1.165, 6.178, 19.113], [9.107, 9.639, 24.337], [10.577, 9.644, 22.948], [5.324, 2.639, 22.948], [8.127, 9.639, 20.618], [6.747, 4.272, 21.045], [7.851, 6.141, 22.752], [10.575, 6.141, 22.942], [3.989, 7.936, 20.932], [4.934, 4.667, 18.9], [6.705, 7.849, 21.105], [10.9, 4.228, 19.334], [9.106, 2.641, 24.338], [5.326, 9.638, 22.945], [7.852, 9.635, 22.754], [7.816, 4.393, 24.708], [2.565, 7.89, 24.705], [5.434, 0.798, 19.33], [2.602, 6.138, 22.749], [10.628, 8.026, 19.012], [1.72, 2.675, 19.191], [5.326, 6.139, 22.945], [1.19, 0.894, 23.238], [6.706, 0.942, 21.058], [3.426, 4.362, 14.611], [6.52, 3.943, 17.573], [2.866, 9.624, 20.679], [3.03, 2.689, 20.682], [10.257, 7.889, 24.758], [9.104, 7.628, 20.323], [1.193, 7.89, 23.233], [6.444, 7.888, 23.238], [3.857, 6.138, 24.334], [3.856, 2.64, 24.336], [5.006, 7.888, 24.762], [7.844, 6.045, 20.688], [3.857, 9.637, 24.336], [7.849, 2.639, 22.755], [7.813, 0.89, 24.708], [5.442, 7.978, 19.403], [3.429, 8.266, 17.031], [5.554, 5.546, 15.332], [6.969, 6.232, 16.773], [9.257, 0.915, 20.971], [1.68, 5.555, 14.035], [10.956, 6.274, 15.65], [10.525, 0.162, 15.304], [5.548, 7.852, 17.283], [10.47, 4.397, 17.244], [6.82, 2.423, 17.409], [4.103, 5.226, 15.659], [9.893, 5.68, 16.532], [9.369, 6.646, 17.652], [7.938, 2.223, 16.425], [0.925, 10.098, 16.39], [7.22, 2.014, 18.89], [11.271, 0.785, 17.454], [0.775, 4.122, 12.324], [11.0, 8.746, 17.022], [8.663, 5.266, 15.74], [10.079, 2.242, 16.257], [4.013, 4.614, 17.082], [2.404, 9.929, 16.035], [3.254, 6.552, 15.645]]}, "notes_on_the_results": {"known_limit": "The melt's height was fixed by an assumed volume for each oxide, mostly near its crystal's, so the added thickness largely repeats that input, and says little about which volumes suit a glass. Also, the blank's own HfO₂ opens about two Si–O–Si bridges a cell, and leaves about four more oxygens on one Si, so a gain in bridges against the blank needn't mean that a layer makes any. "}, "run_times": ["melt and quench of 2 cells with the learned potential PET-MAD, 64 runs (168 atoms): 2,067 to 4,628 s each on 4 vCPUs (AMD EPYC, Intel Xeon).", "r²SCAN relaxation, 128 runs (168 atoms): 126 to 1,154 s each on 16 vCPUs (AMD EPYC, Intel Xeon).", "HSE06 single point, 4 runs (168 atoms): 426 to 1,003 s each on 16 vCPUs (AMD EPYC, Intel Xeon)."]}